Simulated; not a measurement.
{"formula": "YPdP", "space_group": "Pnma", "property": "electric field gradients and quadrupole couplings", "method": {"name": "r²SCAN", "program": "dft", "known_error": "In our tests on 74 crystals, 83 quadrupole couplings of various elements lay typically 10% from the measured ones, and within 25% four times in five, though small ones can be far off."}, "notes": ["The gradients are for atoms at rest. Vzz is the tensor's principal value of largest size."], "caution": "Some of these results are doubtful; see the notes after them.", "values": {"sites": {"Y": {"Vzz_1e21_V_per_m2": 1.95, "asymmetry": 0.39}, "Pd": {"Vzz_1e21_V_per_m2": null}, "P": {"Vzz_1e21_V_per_m2": 5.06, "asymmetry": 0.39, "Vzz_axis": "at 17° to its shortest bond (to Pd)"}}}, "structure": {"cell": {"a": 6.951, "b": 4.009, "c": 7.73}, "sites": [["Y", "4c", 0.0297, 0.25, 0.1893], ["Pd", "4c", 0.1509, 0.25, 0.5613], ["P", "4c", 0.2509, 0.25, 0.8786]], "relaxed_in": "r²SCAN", "starting_structure": "a calculated one from the Alexandria database"}, "ground_state": {"method": "r²SCAN", "program": "dft", "energy_above_hull_meV_per_atom": 8, "magnetic_order": "none"}, "notes_on_the_results": {"notes": ["In 10²¹ V/m², Vzz comes out as +3.0 (asymmetry 0.47) at Pd. That isn't given as a value, since it's what is left of large parts that cancel, on which our codes have disagreed.", "By Löwdin's projections, P's p orbital along the axis of Vzz holds 1.25 electrons, and the two across it 1.36 each on average. These counts move charge from anions to cations, so they compare only between sites with like neighbours, and to about 0.03 electron. In our tests an imbalance of under 0.2 electron followed the gradient poorly.", "At Y, a coarser mesh of k-points may change the gradient by up to a quarter, or by 0.04 × 10²¹ V/m² where it is small.", "The remaining notes are on the crystal's structure and ground state.", "The crystal lies 8 meV per atom above another structure of this formula, one built by analogy with a form of YNiP, in space group P6_3/mmc.", "The ground state's bands, in r²SCAN, touch or overlap only slightly, and that functional can close a real gap."]}, "run_times": {"this_property": ["r²SCAN single point with electric field gradients (12 atoms, 896 k-points): 14 s on 16 vCPUs (AMD EPYC).", "r²SCAN single point with electric field gradients (12 atoms, 384 k-points): 24 s on 4 vCPUs (AMD EPYC).", "r²SCAN single point (12 atoms, 384 k-points): 40 s on 4 vCPUs (AMD EPYC).", "Together these used 8.0 vCPU-minutes."]}}